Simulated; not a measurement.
{"formula": "HfGeO4", "space_group": "I4_1/amd", "property": "large polarons", "method": {"name": "r²SCAN, by Fröhlich's model and Feynman's solution of it, from the band masses, the Born charges and the vibrations at Γ", "program": "dft", "known_error": "In our tests on six simple semiconductors and halides, the electrons' coupling lay within 20% of the value that follows from measurements in five (listed by Devreese, arXiv:cond-mat/0004497) and was half of it in CuCl (whose measured phonon we took from memory), and holes, edges of d or f bands and compounds of Pb, Bi or Po weren't tested."}, "notes": ["Spin–orbit coupling is left out. Where an edge is made of the levels of Hf, other than s levels, it can change that carrier's mass severalfold, and the other values change with the mass.", "Masses are in electron masses, at the polar phonons' energy from each band edge, and α is the Fröhlich coupling. The model leaves out short-range forces, which can trap a carrier whatever its α.", "Here k is in the reciprocal vectors of the cell that is given.", "The remaining notes are on the crystal's structure and ground state.", "The gap in r²SCAN is typically 20 to 30% too narrow, by our tests."], "caution": "The crystal's structure or ground state is in some doubt; see the notes after the results.", "values": {"electron_frohlich_coupling": 1.75, "electron_polaron_binding_meV": 126, "electron_polaron_mass_m_e": 0.67, "hole_frohlich_coupling": 4.46, "hole_polaron_binding_meV": 334, "hole_polaron_mass_m_e": null, "mean_longitudinal_polar_phonon_meV": 70}, "structure": {"origin_choice": 2, "cell": {"a": 6.671, "c": 6.258}, "sites": [["Hf", "4a", 0, 0.75, 0.125], ["Ge", "4b", 0, 0.25, 0.375], ["O", "16h", 0, 0.0624, 0.1814]], "relaxed_in": "r²SCAN", "starting_structure": "a calculated one from the Open Quantum Materials Database"}, "ground_state": {"method": "r²SCAN", "program": "dft", "energy_above_hull_meV_per_atom": 20, "magnetic_order": "none"}, "notes_on_the_results": {"notes": ["ε∞ is 4.00 and ε₀ is 13.6, and 1/ε∞ − 1/ε₀, as a mean over directions, is 0.177. The longitudinal polar modes that screen most lie between 41 and 111 meV.", "Electrons, at Γ: the conductivity mass is 0.48, and α uses ⟨√m⟩² = 0.48. Summed over the polar modes, α is 1.75, and with a mean phonon of 70 meV the length √(ħ/2mω) is 10.6 Å. The polaron is bound by 126 meV, and its mass is 0.67.", "Holes, at Γ: the conductivity mass is 2.8, and α uses ⟨√m⟩² = 3.2. Summed over the polar modes, α is 4.46, and with a mean phonon of 70 meV the length √(ħ/2mω) is 4.1 Å. The polaron is bound by 334 meV, and its mass is 18. With the band's anisotropy, the coupling is taken to add to the polaron's mass as α = 5.89 would in a round band. By direction and band, the masses run from about 1.7 to 10 or more, so one mass stands for them only roughly. The polaron's mass counts as no value, since at so strong a coupling it rises steeply with any error in α, and the carrier may trap itself. Another valley at the zone-boundary point k = (0.5, 0, 0.5), 0.06 eV further from the gap, is left out.", "The remaining notes are on the crystal's structure and ground state.", "The crystal lies 20 meV per atom above another structure of this formula, a measured one (COD 1001684) in space group I4_1/a."]}, "run_times": {"this_property": ["r²SCAN DFPT Γ-point phonons, permittivity and Born charges with their ground state (12 atoms, 4×4×4 k-mesh, further k-points of its own for the field's response): 17 s on 16 vCPUs (AMD EPYC).", "r²SCAN single point with band energies, 4 runs (12 atoms, 4×4×4 k-mesh): from 6 s (bands at 5 k-points) to 11 s (bands at 49 k-points) on 4 vCPUs (AMD EPYC), summing to 32 s.", "Together these used 6.7 vCPU-minutes."]}}